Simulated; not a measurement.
{"formula": "Ca2Mg3Au2In", "space_group": "Cm", "property": "plasma frequency and Fermi velocity", "method": {"name": "r²SCAN", "program": "The DFT code and BoltzTraP2 26.3.1", "known_error": "In our tests on 28 metals, its plasma frequencies missed the measured ones by 13% in the median and were mostly too high, most of all in the magnets Fe and FeSn, at 1.7 and 2.6 times the measured."}, "notes": ["BoltzTraP2 interpolated the bands from 2249 irreducible k-points. The sums over the Fermi surface are at 300 K, without spin–orbit coupling. The plasma frequency is Drude's, unscreened. All electrons are taken to have one mean free path λ, which isn't calculated. Correlations that make electrons heavier are left out."], "structure": {"cell": {"a": 10.587, "b": 4.354, "c": 8.226, "beta": 90.43}, "sites": [["Ca", "2a", 0, 0, 0], ["Ca", "2a", 0.1172, 0, 0.5061], ["Mg", "2a", 0.4014, 0, 0.6993], ["Mg", "2a", 0.4058, 0, 0.3106], ["Mg", "2a", 0.7142, 0, 0.1962], ["Au", "2a", 0.2898, 0, 0.0087], ["Au", "2a", 0.8315, 0, 0.5009], ["In", "2a", 0.6964, 0, 0.8062]], "relaxed_in": "r²SCAN", "starting_structure": "a calculated one from the Open Quantum Materials Database"}, "values": {"plasma_frequency_eV": 4.35, "rms_fermi_velocity_1e5_m_per_s": 6.05, "resistivity_times_mean_free_path_1e-16_ohm_m2": 17.0, "lowest_plasma_frequency_eV": 3.43, "highest_plasma_frequency_eV": 5.11, "resistivity_times_mean_free_path_along_best_axis_1e-16_ohm_m2": 12.5, "resistivity_times_mean_free_path_along_worst_axis_1e-16_ohm_m2": 25.1}, "ground_state": {"method": "r²SCAN", "program": "dft", "energy_above_hull_meV_per_atom": 27, "magnetic_order": "none"}, "notes_on_the_results": {"notes": ["The plasma frequency is 5.11 eV along b, 4.36 at 9° from c and 3.43 at 9° from the normal to the bc plane, with a root mean square of 4.35. On their own k-mesh, these sums have 0.47 states per eV and atom at the Fermi level.", "The resistivity times λ is 12.5 × 10⁻¹⁶ Ω m² along b, 17.4 at 11° from c and 25.1 at 11° from the normal to the bc plane, with a harmonic mean of 17.0."]}, "run_times": {"this_property": ["r²SCAN single point with band energies, 8 runs (8 atoms, 240 k-points): from 16 s (bands at 296 k-points) to 46 s (bands at 770 k-points) on 16 vCPUs, summing to 3.9 min.", "BoltzTraP2, band interpolation and Boltzmann transport, 4 runs (8 atoms): from 5 s (5 bands, 124 irreducible k-points) to 26 s (6 bands, 2,249 irreducible k-points) on 4 vCPUs (AMD EPYC), summing to 47 s.", "Together these used 65 vCPU-minutes."]}}